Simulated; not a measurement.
{"formula": "NiTiO3", "space_group": "R-3", "property": "the gap and the moments in HISS, a hybrid with two range separations", "method": {"name": "a middle-range hybrid, starting from the crystal as relaxed in r²SCAN+U (U = 2.4 eV on Ni and 1.4 eV on Ti)", "program": "dft", "run_in": "HISS", "in_general": "HISS has exact exchange only at middle range (Lucero et al., 2012). Spin–orbit coupling and zero-point motion are left out. Allowing for those, in our tests it usually beat HSE06 in main-group semiconductors above 1.5 eV (tetrahedral ones mostly within 0.3), copper and silver halides, and wide-gap ionic crystals, though there it stays too narrow. Narrower gaps were too wide, and transition-metal oxides' by up to 3 eV. The DFT code gives the levels and the moments, and our own scripts find the band edges among them.", "caveats": ["The authors of HISS fitted its three parameters partly to the band gaps of a small set of solids, and this crystal may have been among them."]}, "notes": ["The DFT code calculated the crystal as relaxed in r²SCAN+U, with no atom moved and in its magnetic order, in HISS, which has exact exchange only at middle range, on PBE: at most 36%, where two electrons are 0.8 Å apart, and none where they meet or are far apart."], "structure": {"cell": {"a": 5.042, "c": 13.797}, "sites": [["Ni", "6c", 0, 0, 0.1496], ["Ti", "6c", 0, 0, 0.356], ["O", "18f", 0.0157, 0.7015, 0.2533]], "relaxed_in": "r²SCAN+U (U = 2.4 eV on Ni and 1.4 eV on Ti)", "starting_structure": "a measured one from the Crystallography Open Database"}, "values": {"band_gap_by_HISS_in_eV": 5.14, "excess_of_the_least_direct_gap_over_the_band_gap_by_HISS_in_eV": 0}, "notes_on_the_results": {"notes": ["Band gap (HISS): 5.14 eV, direct. That is in the zone of the magnetic cell, which is twice as large as the crystal's primitive cell and folds its bands. r²SCAN+U's own gap is 3.27 eV, and direct.", "Moments in HISS: Ni 1.73 (1.69 before) μB, with a net moment of 0.00 μB per formula unit."]}, "run_times": {"this_calculation": ["HISS single point with band energies (20 atoms, 32 k-points, bands at 3 k-points, spin-polarised): 1.8 min on 16 vCPUs (Intel Xeon)."]}}